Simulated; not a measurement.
{"material": "amorphous SiO₂/largely crystalline HfO₂ with an oxide layer of 75% Dy and 25% Sc", "family": "dipole layers between amorphous silica and largely crystalline hafnia", "design": {"dopant": "Sc", "codopant": "Dy", "share": 75}, "added_cations_1e14_per_cm2": {"Dy": 5.44, "Sc": 1.81}, "method": "Learned potentials made this structure. NEP89 quenched the two films, and PET-MAD relaxed them, and then, with every mass set to 25 u, melted the middle of the stack at 5000 K, held it at 3200 K for 4.5 ps, cooled it to 1400 K in 9 ps and then to 100 K, and relaxed it. r²SCAN in our DFT code at 500 eV (PAW, Γ point, dipole correction) then relaxed it for up to 12 steps, towards 0.12 eV/Å. Atoms tagged 0 stayed where the potentials put them, and those tagged 2 moved as one body. The undoped stacks' and crystalline oxides' values were calculated beforehand in our DFT code, with the same PAW files. A threshold shift is the vacuum step of a blank, which is the same stack with a layer of HfO₂, less this stack's. The learned potential is poor for open 4f shells, so it melted Y in place of Dy, and only the DFT relaxation tells the two apart. There Dy is trivalent, with its 4f electrons held in the core, so their levels are left out of the gap.", "check_against_measurements": "This method missed its check: for six elements, differences between mean shifts were 0.32 V off, where 0.25 was allowed and predicting no change gives 0.44. That supports a large change's direction, and not its size. The other quantities are unchecked. Measured with Dy alone, in other stacks: about −0.25 V from a 1 nm cap, of which an unknown share reached the interface (Van Elshocht et al., Journal of Vacuum Science and Technology B 27, 209, 2009). Measured with Sc alone, in other stacks: −0.05 V for a whole film of its oxide, with fixed charge taken out (Adachi et al., ECS Transactions 11(4), 157, 2007).", "limits": "There is no silicon channel, gate metal or fixed charge, and the layer was put at the interface by hand. The potentials have no explicit long-range electrostatics. PET-MAD's energies favour large dipoles more than r²SCAN's do, so it probably exaggerates differences between layers. The slab's free faces can set its gap. The melt's height is fixed by an assumed volume for each oxide, which the added thickness mostly repeats.", "note": "This is one small glass. Its step scatters from glass to glass by 0.6 to 1.2 V, depending on the layer, so only the mean of many is a prediction. A state's shares are as our DFT code divides it among the atoms, and another division would give other shares.", "caution": "Some of these results are doubtful; see the notes after them.", "zero_of_the_shifts": "The blank only adds HfO₂ to HfO₂, which should shift nothing, yet its vacuum step lies 0.26 ± 0.05 V from that of the stack with no layer, for an unknown cause. So the zero of these shifts is unsure by about that much, and those from the blank were mostly more negative than the measured ones.", "threshold_shift_of_all_cells_V": {"mean": -0.432, "standard_error": 0.078, "cells": 127, "mean_from_the_stack_with_no_layer": -0.169}, "r2SCAN": {"vacuum_step_hafnia_less_silica_eV": -1.557, "slab_gap_eV": 4.02, "highest_filled_state_shares": {"Si": 0.0, "O": 0.95, "Hf": 0.03, "Dy": 0.02, "Sc": 0.0}, "lowest_empty_state_shares": {"Si": 0.0, "O": 0.39, "Hf": 0.61, "Dy": 0.0, "Sc": 0.0}, "threshold_shift_V": -0.275, "largest_force_left_eV_per_angstrom": 0.075, "dopants": {"Dy": {"effective_coordination_number": 6.28, "oxygen_bond_angstrom": 2.315, "share_of_its_oxygens_on_Si": 0.48, "share_of_its_oxygens_on_Hf": 0.58}, "Sc": {"effective_coordination_number": 5.52, "oxygen_bond_angstrom": 2.13, "share_of_its_oxygens_on_Si": 0.4, "share_of_its_oxygens_on_Hf": 0.8}}, "Si_O_Si_bridges": 41, "oxygens_on_one_Si": 14, "O_O_bonds": 0}, "structure_from_the_learned_potentials": {"cell_angstrom": [10.5, 10.5, 29.0], "elements": "Si O O O O Si O Si O O O O O O O O Si O O O O Si Si O Si Si Si Si O O O O O O O O O Si O O O Si Si O O O Si O Si Si Si Si O O Si O O O O O O O Si Si O O Si Si O Si O O Hf O O O Hf O O Hf O Hf Hf Hf O O O Hf Hf Hf O O O O O O O O O O O Hf O Hf Hf O O O Hf Hf O Hf O Hf O O O O O Hf Hf O O O O O Hf O O O O Hf Hf O Hf O O O O O O O Hf Hf Dy O O Sc O O Dy O O O Dy O Dy Dy O O O Dy Sc O", "tags": "11111001100110100000000001110111011111111100100110011011011010110000000121211111112121121212121212212222112111111121222221222111221221112222122211111111111111111111", "positions_angstrom": [[2.542, 10.018, 11.15], [4.868, 5.932, 11.526], [2.422, 0.606, 12.331], [9.748, 6.69, 10.765], [4.005, 10.236, 10.468], [8.188, 0.898, 6.816], [1.486, 5.811, 5.168], [1.889, 9.018, 13.751], [10.002, 4.042, 10.883], [5.612, 6.841, 7.164], [10.018, 4.666, 8.427], [6.747, 4.022, 11.285], [5.463, 2.157, 15.254], [2.063, 1.444, 7.787], [8.547, 8.909, 10.574], [3.98, 1.221, 5.839], [5.26, 0.381, 6.41], [0.76, 6.857, 7.483], [5.217, 0.581, 8.01], [10.128, 4.132, 5.92], [8.543, 2.496, 7.143], [6.962, 6.324, 7.962], [1.515, 7.2, 6.077], [6.756, 0.891, 6.004], [4.861, 9.972, 9.118], [0.252, 5.466, 11.008], [0.093, 2.559, 11.093], [9.08, 2.561, 13.702], [9.312, 0.175, 5.842], [2.11, 8.744, 12.108], [7.295, 6.618, 11.611], [1.215, 4.93, 15.088], [3.102, 7.544, 6.29], [0.775, 5.61, 12.516], [8.454, 4.029, 13.592], [3.275, 9.355, 14.473], [6.262, 9.469, 9.724], [1.554, 5.925, 13.863], [1.551, 10.194, 9.895], [0.093, 1.716, 9.653], [6.383, 5.636, 9.286], [7.017, 2.02, 15.726], [1.259, 4.335, 5.881], [4.125, 8.691, 8.425], [1.401, 5.622, 9.846], [7.865, 5.227, 7.097], [2.407, 1.551, 6.157], [5.282, 7.159, 13.949], [4.646, 5.909, 13.131], [0.943, 5.465, 8.304], [9.067, 4.085, 7.176], [7.73, 9.15, 9.167], [7.778, 3.341, 16.275], [0.387, 9.993, 7.706], [8.644, 7.574, 11.533], [8.724, 7.908, 18.054], [1.448, 0.438, 5.461], [7.755, 1.632, 14.232], [1.583, 2.852, 11.681], [7.754, 7.709, 8.395], [9.63, 1.927, 12.287], [8.077, 10.421, 8.162], [6.325, 5.487, 10.878], [2.847, 2.169, 12.479], [0.643, 8.482, 5.524], [5.111, 9.277, 6.085], [0.287, 9.986, 6.083], [4.492, 8.036, 6.968], [2.027, 2.975, 5.423], [0.948, 0.635, 8.708], [1.867, 4.512, 7.384], [4.253, 2.455, 11.794], [8.652, 9.724, 22.294], [6.314, 5.819, 16.062], [4.771, 9.718, 23.78], [3.642, 2.635, 20.176], [2.419, 9.666, 18.388], [7.123, 1.053, 17.045], [9.266, 9.796, 20.079], [0.256, 0.811, 16.064], [1.044, 8.254, 18.45], [5.04, 8.089, 19.607], [0.817, 0.963, 23.391], [2.243, 2.619, 18.518], [7.536, 0.976, 22.011], [8.83, 6.214, 20.206], [7.462, 8.051, 15.736], [6.068, 0.97, 23.405], [7.712, 6.182, 17.451], [3.409, 6.209, 22.3], [5.409, 9.529, 16.316], [1.962, 9.711, 23.818], [2.09, 2.287, 16.516], [4.771, 6.212, 23.782], [4.063, 6.191, 19.978], [1.963, 6.208, 23.819], [3.817, 0.917, 18.076], [7.216, 6.224, 23.832], [1.966, 2.709, 23.818], [1.857, 10.212, 16.595], [4.821, 4.468, 21.817], [0.819, 7.961, 23.396], [4.817, 0.966, 21.819], [0.818, 4.461, 23.394], [9.961, 7.852, 19.656], [3.523, 6.236, 16.258], [4.774, 2.72, 23.774], [8.791, 2.745, 20.103], [10.096, 1.174, 19.696], [7.275, 9.444, 17.222], [1.31, 7.489, 14.283], [5.002, 0.886, 19.685], [0.854, 2.907, 19.988], [10.275, 4.603, 19.691], [10.064, 0.975, 21.807], [10.177, 2.437, 14.908], [10.068, 7.969, 21.812], [4.821, 7.96, 21.822], [10.021, 9.724, 23.765], [6.068, 4.471, 23.407], [8.654, 6.224, 22.3], [3.69, 4.11, 18.068], [7.539, 7.972, 22.014], [7.217, 2.722, 23.827], [7.214, 9.722, 23.824], [6.114, 2.494, 19.462], [4.972, 4.266, 19.628], [6.6, 4.846, 18.673], [2.29, 0.961, 22.003], [10.022, 6.219, 23.773], [3.711, 9.656, 20.177], [8.652, 2.725, 22.296], [3.407, 9.712, 22.301], [6.214, 9.818, 19.233], [5.084, 7.475, 16.004], [0.593, 9.887, 14.309], [10.066, 4.472, 21.811], [2.295, 7.959, 22.01], [7.539, 4.478, 22.016], [2.291, 4.46, 22.005], [1.46, 0.657, 19.261], [10.024, 2.72, 23.767], [6.07, 7.968, 23.409], [3.407, 2.712, 22.296], [6.033, 2.803, 12.822], [5.457, 4.643, 13.773], [3.744, 8.132, 18.09], [7.712, 3.036, 18.329], [2.99, 2.423, 14.074], [8.886, 7.743, 13.129], [9.648, 8.237, 15.143], [1.077, 4.406, 17.886], [9.225, 10.035, 16.334], [3.114, 5.586, 13.549], [3.801, 0.589, 15.688], [9.144, 5.98, 15.794], [3.318, 4.053, 15.583], [2.45, 6.236, 18.251], [0.888, 6.217, 19.875], [9.962, 1.777, 17.729], [6.188, 7.533, 18.02], [7.483, 5.932, 14.16], [10.123, 4.208, 16.279], [9.057, 4.642, 18.046]]}, "structure_after_r2SCAN": {"cell_angstrom": [10.5, 10.5, 29.0], "elements": "Si O O O O Si O Si O O O O O O O O Si O O O O Si Si O Si Si Si Si O O O O O O O O O Si O O O Si Si O O O Si O Si Si Si Si O O Si O O O O O O O Si Si O O Si Si O Si O O Hf O O O Hf O O Hf O Hf Hf Hf O O O Hf Hf Hf O O O O O O O O O O O Hf O Hf Hf O O O Hf Hf O Hf O Hf O O O O O Hf Hf O O O O O Hf O O O O Hf Hf O Hf O O O O O O O Hf Hf Dy O O Sc O O Dy O O O Dy O Dy Dy O O O Dy Sc O", "tags": "11111001100110100000000001110111011111111100100110011011011010110000000121211111112121121212121212212222112111111121222221222111221221112222122211111111111111111111", "positions_angstrom": [[2.574, 10.087, 11.128], [5.046, 6.029, 11.386], [2.517, 0.748, 12.249], [9.904, 6.811, 10.63], [4.02, 10.268, 10.444], [8.188, 0.898, 6.816], [1.486, 5.811, 5.168], [2.11, 9.086, 13.72], [10.066, 4.154, 10.857], [5.612, 6.841, 7.164], [10.018, 4.666, 8.427], [6.912, 4.099, 11.425], [5.651, 2.46, 15.164], [2.063, 1.444, 7.787], [8.617, 9.003, 10.508], [3.98, 1.221, 5.839], [5.26, 0.381, 6.41], [0.76, 6.857, 7.483], [5.217, 0.581, 8.01], [10.128, 4.132, 5.92], [8.543, 2.496, 7.143], [6.962, 6.324, 7.962], [1.515, 7.2, 6.077], [6.756, 0.891, 6.004], [4.861, 9.972, 9.118], [0.351, 5.56, 10.962], [0.167, 2.662, 10.965], [9.258, 2.726, 13.52], [9.312, 0.175, 5.842], [2.237, 8.814, 12.086], [7.486, 6.666, 11.493], [1.546, 5.009, 14.911], [3.102, 7.544, 6.29], [0.877, 5.771, 12.452], [8.927, 4.275, 13.508], [3.538, 9.404, 14.363], [6.263, 9.452, 9.719], [1.746, 6.079, 13.737], [1.534, 10.225, 9.915], [0.109, 1.78, 9.567], [6.484, 5.528, 9.252], [7.224, 2.303, 15.546], [1.259, 4.335, 5.881], [4.125, 8.691, 8.425], [1.499, 5.627, 9.806], [7.865, 5.227, 7.097], [2.407, 1.551, 6.157], [5.566, 7.356, 13.708], [4.831, 6.122, 12.977], [0.943, 5.465, 8.304], [9.067, 4.085, 7.176], [7.731, 9.161, 9.144], [8.021, 3.617, 16.041], [0.387, 9.993, 7.706], [8.798, 7.665, 11.424], [9.195, 8.071, 17.648], [1.448, 0.438, 5.461], [7.865, 1.911, 14.032], [1.685, 2.97, 11.484], [7.754, 7.709, 8.395], [9.746, 1.993, 12.146], [8.077, 10.421, 8.162], [6.501, 5.509, 10.842], [3.022, 2.295, 12.13], [0.643, 8.482, 5.524], [5.111, 9.277, 6.085], [0.287, 9.986, 6.083], [4.492, 8.036, 6.968], [2.027, 2.975, 5.423], [0.948, 0.635, 8.708], [1.867, 4.512, 7.384], [4.348, 2.496, 11.272], [9.089, 9.942, 21.971], [6.599, 6.055, 15.853], [5.208, 9.935, 23.457], [4.026, 2.845, 19.852], [2.809, 9.871, 18.103], [7.404, 1.329, 16.845], [9.658, 9.997, 19.758], [0.512, 0.948, 15.825], [1.465, 8.446, 18.162], [5.414, 8.304, 19.311], [1.254, 1.18, 23.068], [2.624, 2.832, 18.183], [7.974, 1.193, 21.688], [9.219, 6.436, 19.872], [7.676, 8.282, 15.485], [6.506, 1.188, 23.082], [8.05, 6.371, 17.203], [3.846, 6.426, 21.977], [5.724, 9.814, 16.05], [2.4, 9.928, 23.495], [2.494, 2.48, 16.183], [5.209, 6.43, 23.459], [4.43, 6.413, 19.668], [2.401, 6.425, 23.496], [4.191, 1.123, 17.758], [7.654, 6.442, 23.509], [2.404, 2.927, 23.495], [2.173, 10.439, 16.355], [5.259, 4.685, 21.494], [1.257, 8.178, 23.072], [5.255, 1.183, 21.496], [1.256, 4.678, 23.071], [10.349, 8.053, 19.314], [3.86, 6.446, 15.955], [5.212, 2.937, 23.45], [9.202, 2.963, 19.819], [10.498, 1.381, 19.397], [7.559, 9.693, 16.971], [1.48, 7.605, 14.268], [5.384, 1.122, 19.361], [1.258, 3.099, 19.684], [10.685, 4.796, 19.364], [10.502, 1.192, 21.484], [10.398, 2.514, 14.683], [10.506, 8.187, 21.488], [5.259, 8.178, 21.499], [10.459, 9.942, 23.442], [6.505, 4.688, 23.084], [9.092, 6.441, 21.977], [4.076, 4.326, 17.743], [7.977, 8.19, 21.691], [7.654, 2.939, 23.504], [7.651, 9.939, 23.501], [6.5, 2.727, 19.213], [5.338, 4.484, 19.322], [6.975, 5.063, 18.431], [2.728, 1.178, 21.68], [10.46, 6.436, 23.45], [4.103, 9.879, 19.861], [9.09, 2.942, 21.973], [3.845, 9.929, 21.978], [6.592, 10.053, 18.95], [5.397, 7.743, 15.735], [0.834, 10.012, 14.191], [10.503, 4.69, 21.488], [2.732, 8.177, 21.687], [7.976, 4.695, 21.693], [2.728, 4.678, 21.682], [1.84, 0.862, 18.95], [10.462, 2.938, 23.444], [6.507, 8.185, 23.086], [3.844, 2.93, 21.973], [5.84, 2.853, 12.73], [5.51, 4.807, 13.691], [4.149, 8.341, 17.755], [8.095, 3.236, 18.084], [3.524, 2.653, 13.65], [9.069, 7.832, 13.005], [9.838, 8.377, 15.014], [1.449, 4.588, 17.604], [9.451, 10.26, 16.116], [3.278, 5.91, 13.298], [4.063, 0.791, 15.435], [9.413, 6.163, 15.54], [3.766, 4.267, 15.328], [2.819, 6.44, 17.938], [1.271, 6.425, 19.565], [10.273, 2.006, 17.454], [6.618, 7.79, 17.806], [7.74, 6.039, 13.952], [10.389, 4.368, 15.962], [9.425, 4.824, 17.756]]}, "notes_on_the_results": {"known_limit": "Where our DFT code holds a lanthanide's 4f shell in the core, it uses pslibrary's PAW files with an added f projector. That projector was set by agreement with VASP, so a repeat in VASP isn't wholly independent. "}, "run_times": ["melt and quench of 2 cells with the learned potential PET-MAD, 64 runs (164 atoms): 2,870 to 5,125 s each on 4 vCPUs (AMD EPYC).", "r²SCAN relaxation in our DFT code, 128 runs (164 atoms): 122 to 1,159 s each on 16 vCPUs (AMD EPYC, Intel Xeon).", "HSE06 single point in our DFT code, 4 runs (164 atoms): 461 to 818 s each on 16 vCPUs (AMD EPYC, Intel Xeon)."]}